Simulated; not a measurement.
{"conductor": "Ru (hcp)", "space_group": "P6_3/mmc (194)", "shape": "a free-standing (10-10) film with both faces ending in Ru that, as cut, lies 0.78 Å above the next layer", "atoms_in_the_bare_cut's_repeat": "Ru6", "cover_on_the_upper_face": "N", "nominal_thickness_nm_at_r²SCAN's_lattice": 0.7, "series": ["The (10-10) films of Ru (hcp) with both faces ending in Ru that, as cut, lies 0.78 Å above the next layer, with N on the upper face", "Covers on the 0.70 nm (10-10) film of Ru (hcp) with both faces ending in Ru that, as cut, lies 0.78 Å above the next layer"], "about": "The ballistic conductance counts the channels that are open along the current, with the atoms at rest. It's the most that this perfect periodic structure could pass, with ideal contacts, and isn't a resistivity: a real line conducts far less once it's longer than a mean free path, and roughness can scatter its surface's states most.", "method": "Plane-wave PAW DFT in VASP, in r²SCAN, PBEsol and RPBE, at 450 eV, with the datasets N and Ru_pv, about 13 Å of vacuum and no dipole correction. The structure is r²SCAN's, and in PBEsol and RPBE it's scaled evenly to that method's own bulk volume, without being relaxed again. The self-consistent run, which gives the work function, has a Gaussian smearing of 0.06 eV, and k-points that span 60 Å or more. In its fixed potential we took the bands and their slopes at 1659 k-points in r²SCAN, on a mesh that is 3 times as fine near the Fermi level. Our own script then continued each level linearly across its cell of that mesh, found the chemical potential at 300 K, and averaged the number of open channels over the electrons' energies. The bulk's values are calculated likewise, along the same direction. The nominal thickness is that of a layer that holds the conductor's atoms at the bulk's mean volume for an atom. The adsorption energy is over the bare film and half of a molecule of N2, at 0 K and with no zero-point energy, so a negative one binds. 1 fΩ m² is 10⁻¹⁵ Ω m², and one quantum is 77.5 µS.", "structure_found_by": "It's a flat cut through the crystal. It keeps r²SCAN's bulk lattice along its plane, in the shortest repeat. PBEsol relaxed all its atoms, both as cut and from a shaken start with no symmetry. The shaken one ended no lower, to within 4 meV, so r²SCAN then relaxed the other. Longer repeats and other packings weren't searched, so it needn't be the lowest form, and a real film might reconstruct or break up. One N atom in each repeat was then set on the upper face at 6 places in turn, and the whole film was shaken and relaxed in PBEsol. Those ended up to 1.12 eV apart, and r²SCAN relaxed the lowest, in any symmetry that it nearly had and that cost it no energy. It did the same for the next that was over 0.02 eV higher, and this is the lower of the two. Other coverages, other orders and starts beneath the face weren't tried. The cover has one atom in each repeat of the bare film, or 8.7 per nm². It's perfectly ordered, so it changes the bands but scatters nothing. Its atoms lie 2.7 Å apart, in rows that are 4.3 Å apart and run at 0° to [1-210] and 90° to [0001]. r²SCAN's relaxation has 0.1 eV of smearing, and k-points that span 40 Å or more. With those it also tried a start with parallel moments and one with mixed signs. The cell is 0.026 eV lower with moments, so it was relaxed again with them, and the other methods start from those. Each method's final run also started from larger moments, whose state is taken, with no further relaxation, if it's over 3 meV lower. Another magnetic order may be lower still. The bare film, with which it's compared, is magnetic.", "tests": "Our sums gave free electrons' exact conductance within 1% in one, two and three dimensions, but they can miscount at a node or a small gap, usually upwards, unless the mesh there is very fine. Several metals' bulk conductances are within about 1% of those that a second code, our DFT code, gave by another method, and CoSi's and CuAl2's within 3%. A finer mesh moved most tested bulks' by at most about 1%. In seven films, of Cu, Ru, Mo, NiAl, MoP, CoSi and NbAs, a cutoff of 600 eV, 5 Å more vacuum, denser k-points or a finer mesh for the bands moved r²SCAN's conductance by at most 1.1%, its excess energy by 0.4% and its work function by 0.03 eV (0.7%). ", "lab_check": "The conductance hasn't been checked against measurements. The work functions missed our check, on 24 clean faces of ten elements, in films of 1.5 nm or more, against Derry, Kern and Worth's recommended values (as arXiv:1902.07811 quotes them). On average r²SCAN's were 0.28 eV (5.9%) off, PBEsol's 0.20 eV (4.2%) and RPBE's 0.41 eV (8.7%), mostly too low, where our mark was 5%. Their changes between faces were 38 to 43% off, against a mark of 35%, though about 89% had the right sign.", "doubts": ["Some of these results are doubtful; see the notes after them."], "results": {"r²SCAN": {"ballistic_conductance_along": {"[1-210]": {"in_quanta_of_2e2_over_h_per_nm_of_width": 11.5, "per_area_of_the_cross_section_per_fOhm_m2": 1.26, "the_bulk's_per_fOhm_m2": 1.46, "over_the_bulk's": 0.866, "over_the_bare_film's": 0.786, "quanta_with_the_chemical_potential_shifted_by_eV": {"-0.2": 10.8, "-0.1": 11.1, "+0.1": 11.4, "+0.2": 11.8}, "percent_in_the_up_spin": 53, "conductivity_over_the_bulk's_if_all_states_had_one_lifetime": 0.618}, "[0001]": {"in_quanta_of_2e2_over_h_per_nm_of_width": 6.48, "per_area_of_the_cross_section_per_fOhm_m2": 0.713, "the_bulk's_per_fOhm_m2": 1.68, "over_the_bulk's": 0.425, "over_the_bare_film's": 0.633, "quanta_with_the_chemical_potential_shifted_by_eV": {"-0.2": 5.41, "-0.1": 6.24, "+0.1": 6.18, "+0.2": 6.81}, "percent_in_the_up_spin": 56, "conductivity_over_the_bulk's_if_all_states_had_one_lifetime": 0.169}}, "density_of_states_at_the_chemical_potential_per_eV_and_atom_of_the_conductor": 0.999, "the_bulk's_density_of_states": 0.771, "mean_of_the_two_faces'_work_functions_eV": 5.21, "adsorption_energy_eV_per_atom": -0.42, "moments_in_the_atoms'_spheres_muB": {"least": -0.03, "most": 0.52, "sum": 0.64}}, "PBEsol": {"lengths_scaled_by": 0.9942, "ballistic_conductance_along": {"[1-210]": {"in_quanta_of_2e2_over_h_per_nm_of_width": 11.0, "per_area_of_the_cross_section_per_fOhm_m2": 1.22, "the_bulk's_per_fOhm_m2": 1.47, "over_the_bulk's": 0.832, "over_the_bare_film's": 0.657, "quanta_with_the_chemical_potential_shifted_by_eV": {"-0.2": 9.84, "-0.1": 10.9, "+0.1": 11.9, "+0.2": 12.1}, "percent_in_the_up_spin": 51, "conductivity_over_the_bulk's_if_all_states_had_one_lifetime": 0.556}, "[0001]": {"in_quanta_of_2e2_over_h_per_nm_of_width": 6.5, "per_area_of_the_cross_section_per_fOhm_m2": 0.72, "the_bulk's_per_fOhm_m2": 1.69, "over_the_bulk's": 0.425, "over_the_bare_film's": 0.505, "quanta_with_the_chemical_potential_shifted_by_eV": {"-0.2": 4.56, "-0.1": 6.25, "+0.1": 7.33, "+0.2": 7.28}, "percent_in_the_up_spin": 55, "conductivity_over_the_bulk's_if_all_states_had_one_lifetime": 0.154}}, "density_of_states_at_the_chemical_potential_per_eV_and_atom_of_the_conductor": 1.17, "the_bulk's_density_of_states": 0.777, "mean_of_the_two_faces'_work_functions_eV": 5.28, "adsorption_energy_eV_per_atom": -0.62, "moments_in_the_atoms'_spheres_muB": {"least": 0.0, "most": 0.22, "sum": 0.31}}, "RPBE": {"lengths_scaled_by": 1.0099, "ballistic_conductance_along": {"[1-210]": {"in_quanta_of_2e2_over_h_per_nm_of_width": 11.0, "per_area_of_the_cross_section_per_fOhm_m2": 1.2, "the_bulk's_per_fOhm_m2": 1.43, "over_the_bulk's": 0.838, "over_the_bare_film's": 0.695, "quanta_with_the_chemical_potential_shifted_by_eV": {"-0.2": 9.64, "-0.1": 10.7, "+0.1": 11.6, "+0.2": 12.1}, "percent_in_the_up_spin": 52, "conductivity_over_the_bulk's_if_all_states_had_one_lifetime": 0.573}, "[0001]": {"in_quanta_of_2e2_over_h_per_nm_of_width": 6.51, "per_area_of_the_cross_section_per_fOhm_m2": 0.709, "the_bulk's_per_fOhm_m2": 1.65, "over_the_bulk's": 0.43, "over_the_bare_film's": 0.539, "quanta_with_the_chemical_potential_shifted_by_eV": {"-0.2": 4.84, "-0.1": 6.25, "+0.1": 6.8, "+0.2": 7.25}, "percent_in_the_up_spin": 56, "conductivity_over_the_bulk's_if_all_states_had_one_lifetime": 0.162}}, "density_of_states_at_the_chemical_potential_per_eV_and_atom_of_the_conductor": 1.2, "the_bulk's_density_of_states": 0.845, "mean_of_the_two_faces'_work_functions_eV": 5.05, "adsorption_energy_eV_per_atom": -0.08, "moments_in_the_atoms'_spheres_muB": {"least": -0.01, "most": 0.32, "sum": 0.43}}}, "agreement_on_the_conductance_per_area": {"[1-210]": {"range_across_methods_as_percent_of_their_mean": 5, "it_is": "below the bulk's in every method"}, "[0001]": {"range_across_methods_as_percent_of_their_mean": 1, "it_is": "below the bulk's in every method"}}, "inside_the_film": {"about": "In r²SCAN. The shares of the conductance along [1-210] weigh each state by its projections on the atoms' spheres, which favour d orbitals.", "layers": 6, "spacings_of_the_top_layers_in_the_bulk_and_here_A": [[0.782, 0.717], [1.564, 1.642], [0.782, 0.722]], "the_cover": {"atoms_per_nm2": 8.7, "height_over_the_conductor's_highest_atom_A": 0.86, "bonds_within_1.25_times_its_shortest_A": {"Ru": [1.9, 1.94, 1.94]}, "percent_of_the_conductance": 2.7}, "percent_of_the_conductance_by_layer_from_the_top": [["Ru", 15.3], ["Ru", 14.5], ["Ru", 15.9], ["Ru", 17.3], ["Ru", 15.8], ["Ru", 18.5]]}, "structure_in_r²SCAN": {"repeat_A": [[2.7086, 0.0, 0.0], [0.0, 4.2646, 0.0]], "currents'_directions": {"[1-210]": [1.0, 0.0, 0.0], "[0001]": [0.0, 1.0, 0.0]}, "atoms_A": [["Ru", 1.327, 5.168, 7.646], ["Ru", -0.027, 3.05, 8.332], ["Ru", -0.027, 5.196, 9.889], ["Ru", 1.327, 3.034, 10.611], ["Ru", 1.327, 5.189, 12.253], ["Ru", -0.027, 3.079, 12.97], ["N", 1.327, 1.985, 13.833]], "their_moments_muB": [0.52, 0.07, 0.05, -0.01, -0.02, 0.04, 0.01]}, "notes_on_the_results": {"doubts": ["It has moments in r²SCAN, unlike the bulk in these runs. r²SCAN tends to overestimate a metal's moments, so they may be too large or spurious.", "The methods differ by over half on the largest moment, which is part of their spread."]}, "run_times": ["r²SCAN relaxation of a bulk crystal, in VASP, 2 runs (2 atoms): 24 to 67 s each on 16 vCPUs (AMD EPYC).", "r²SCAN bands of a bulk crystal, in VASP (2 atoms): 178 s on 16 vCPUs (AMD EPYC).", "PBEsol relaxation of a bulk crystal, in VASP, 2 runs (2 atoms): 9 to 29 s each on 16 vCPUs (AMD EPYC).", "PBEsol bands of a bulk crystal, in VASP (2 atoms): 74 s on 16 vCPUs (AMD EPYC).", "RPBE relaxation of a bulk crystal, in VASP, 2 runs (2 atoms): 18 to 44 s each on 16 vCPUs (AMD EPYC, Intel Xeon).", "RPBE bands of a bulk crystal, in VASP (2 atoms): 67 s on 16 vCPUs (AMD EPYC).", "PBEsol relaxation of a film, in VASP, 10 runs (6 to 7 atoms): 39 to 965 s each on 16 vCPUs (AMD EPYC, Intel Xeon).", "r²SCAN relaxation of a film, in VASP, 6 runs (6 to 7 atoms): 206 to 667 s each on 16 vCPUs (AMD EPYC, Intel Xeon).", "r²SCAN single point of a film, in VASP, 9 runs (6 to 7 atoms): 377 to 862 s each on 16 vCPUs (AMD EPYC, Intel Xeon).", "r²SCAN bands of a film, in VASP, 2 runs (6 to 7 atoms): 5,639 to 10,131 s each on 16 vCPUs (AMD EPYC, Intel Xeon).", "r²SCAN single point of a bulk crystal, in VASP (2 atoms): 294 s on 16 vCPUs (AMD EPYC).", "PBEsol bands of a film, in VASP, 2 runs (6 to 7 atoms): 3,399 to 5,805 s each on 16 vCPUs (AMD EPYC, Intel Xeon).", "PBEsol single point of a film, in VASP, 3 runs (6 to 7 atoms): 222 to 320 s each on 16 vCPUs (AMD EPYC, Intel Xeon).", "PBEsol single point of a bulk crystal, in VASP (2 atoms): 55 s on 16 vCPUs (AMD EPYC).", "RPBE bands of a film, in VASP, 2 runs (6 to 7 atoms): 2,876 to 6,418 s each on 16 vCPUs (AMD EPYC, Intel Xeon).", "RPBE single point of a film, in VASP, 3 runs (6 to 7 atoms): 202 to 349 s each on 16 vCPUs (AMD EPYC, Intel Xeon).", "RPBE single point of a bulk crystal, in VASP (2 atoms): 94 s on 16 vCPUs (AMD EPYC).", "r²SCAN relaxation of a molecule, in VASP, 2 runs (2 atoms): 21 to 35 s each on 16 vCPUs (AMD EPYC).", "r²SCAN single point of a molecule, in VASP (2 atoms): 20 s on 16 vCPUs (AMD EPYC).", "PBEsol relaxation of a molecule, in VASP, 2 runs (2 atoms): 8 to 25 s each on 16 vCPUs (AMD EPYC, Intel Xeon).", "PBEsol single point of a molecule, in VASP (2 atoms): 11 s on 16 vCPUs (AMD EPYC).", "RPBE relaxation of a molecule, in VASP, 2 runs (2 atoms): 7 to 18 s each on 16 vCPUs (AMD EPYC, Intel Xeon).", "RPBE single point of a molecule, in VASP (2 atoms): 19 s on 16 vCPUs (AMD EPYC)."]}